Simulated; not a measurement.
{"formula": "Ba7Mg", "space_group": "Fm-3m", "property": "magnetic ground state among collinear orders", "method": {"name": "r²SCAN", "program": "dft", "known_error": "On metals with no moment on V to Ni or in an f shell in our tests, it told rightly whether a magnet has a net moment or is an antiferromagnet in 4 of 7, gave moments to 7 of 18 that have no magnetic order, and made weak magnets' moments several times too large. Its competing phases and elements may have used any of our builds. Put on one zero, their energies agreed within 0.13 meV per atom in nine of ten, but about one magnetic run in fifty ended in another state."}, "notes": ["The moments are spins alone, and a site's is that within a sphere whose radius is about 0.4 of its atom's shortest bond.", "A label such as Ba1 counts that element's sites, in the structure's order."], "caution": "Some of these results are doubtful; see the notes after them.", "structure": {"cell": {"a": 12.397}, "sites": [["Ba", "4a", 0, 0, 0], ["Ba", "24d", 0, 0.25, 0.25], ["Mg", "4b", 0.5, 0.5, 0.5]], "relaxed_in": "r²SCAN", "starting_structure": "a calculated one from the Alexandria database"}, "values": {"magnetic_order": "antiferromagnetic", "kind_of_order_is_decided_in_this_method": true, "net_moment_μB_per_formula_unit": 0.0}, "ground_state": {"method": "r²SCAN", "program": "dft", "energy_above_hull_meV_per_atom": 75}, "notes_on_the_results": {"notes": ["By their coarse meshes of k-points, the list's energies can be several meV off.", "Spins are opposed in half of the Ba2–Mg pairs at 4.38 Å and in half of the Ba1–Mg pairs at 6.20 Å. The spins form (111) layers 3.6 Å apart, two up and two down. DFT often gives a metal weak moments that the real one lacks, so this one's may not be real.", "This is the lowest state found from six collinear starts. The list's distances and energies, per magnetic atom, are from rougher runs with fewer k-points, on the structure relaxed from parallel spins. The order that ends lowest has none of Ba1–Ba2 at 4.35 Å and half of Ba2–Mg at 4.35 Å opposed. With the two compared states relaxed and with the full k-points, this state lies 11.1 meV per magnetic atom below parallel spins. The list leaves out the state without moments, which lies at +34. The atoms that count as magnetic here are 4/7 of the Ba and all of the Mg.", "In its magnetic order, a distortion shifts atoms by up to 0.05 Å, which is averaged out in the structure that is given."]}}